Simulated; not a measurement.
{"film": "amorphous In–Ga–Zn oxide (In:Ga:Zn = 2:1:1)", "defect": "one H in an oxygen vacancy", "method": "Plane-wave PAW DFT in VASP 6.6.1, with the potentials In_d, Ga_d_GW, Zn, O and H, at 450 eV, in a periodic amorphous cell of about 72 metal atoms, made self-consistent at the one k-point (¼, ¼, ¼). Each run begins with a rough one in PBEsol, which in a charged cell gives a BRMIX warning, as it starts from neutral atoms. Every run is a single point at a structure that r²SCAN relaxed in our DFT code, in a cell that a learned potential had quenched. A defect's structure is a minimum from a search about one site. It needn't be the lowest there, nor its charge the stable one. The cell has one defect for about 100 O, and a uniform background cancels any charge. Its O are matched to the perfect film's by the least movement, which also names any vacant site, and a distance from the defect is from the nearest of that site and its H. r²SCAN and LAK are meta-GGAs, and HSE06 is a screened hybrid. A quadrupole coupling, as NMR sees it, is C_Q = eQV_zz/h, where V_zz is the largest principal value in size of the electric field gradient at the nucleus, with the atoms at rest and no spin. η is that tensor's asymmetry, from 0 to 1, and near 1 the sign of C_Q means little. Q is 2.85783 for ²H, −25.58 for ¹⁷O, 772 for ¹¹⁵In, 107 for ⁷¹Ga and 122 for ⁶⁷Zn, in mb (Pyykkö, Mol. Phys. 116, 1328, 2018), the last good to 8%. The cores are frozen, so their polarisation is left out. The atoms described are any H, any hydroxyl's O, the nearest metal to any H on metal and, where electrons are trapped, the nearby metal or pair of metals whose spheres gain most s electrons in r²SCAN. Beside an H, those must also match the metals that hold the electrons in our DFT code. If that leaves no O or no metal, the most changed one is added, which is that within 4 Å whose 1s level the defect moves most, up or down. In, Ga and Zn count as bonded to O within 2.65, 2.35 and 2.5 Å, and to H within 2.45, 2.2 and 2.25, and H to O within 1.3.", "film's_making": "The film is modelled by 8 cubic, periodic and stoichiometric cells of 171 atoms, with no surface and no hydrogen of their own. A learned potential cooled each from a melt, at 10 K/ps from 1,900 to 700 K, at no pressure. r²SCAN relaxed the cells to zero pressure, though a cube keeps a shear stress of about 1 GPa, and aged them: it put a vacancy (neutral, and +2) or a proton at each O, or a hydride beside each metal atom, relaxed, undid that and relaxed again, and kept any form that was over 0.04 eV lower with no O–O or metal–metal bond. A wider search can still find lower ones. A sputtered or ALD film isn't made so, and its structure may differ.", "known_errors": "Against PySCF's r²SCAN with all electrons in 11 small molecules, the gradients at In, Ga and Zn were on average 10 to 12% too small with the usual potentials, and 2 to 4% with semicore ones, which free the next s and p shells. With either they were about 4% too small at O, and 3% too large at H. In four cells of amorphous InGaZnO₄, semicore potentials raised In's by 10%, Ga's by 9% and Zn's by 4%. No value here is corrected for that. In five defects' cells with the usual potentials, a cutoff of 600 eV or four k-points moved an element's in r²SCAN by under 1% on average. No larger cell was tried, and no second code has repeated a film.", "lab_check": "Against seven measured couplings of Zn, Ga and O in crystalline oxides and hydroxides, r²SCAN's median miss was 20%, which misses our bar of 15%, LAK's 20% and HSE06's 18%. r²SCAN's were 20 to 26% too small at three Ga, 43% at the one Zn, and up to 17% too large at three O. With semicore potentials, which we tried afterwards, its median miss was 18%. We found none at In or H, or in a film.", "series": "Quadrupole couplings: single H atoms in oxygen vacancies in amorphous In–Ga–Zn oxide (In:Ga:Zn = 2:1:1)", "cell": {"name": "cell 8, site 147", "atoms_with_no_defect": "In36 Ga18 Zn18 O99", "side_Å": 12.94, "film's_density_g/cm³": 6.1}, "charge": "−1", "hydrogen_is": "H on metal", "metals_about_the_vacant_site_in_the_perfect_film": "InGa2Zn", "atoms_within_4_Å_of_the_defect_or_described_below,_by_their_numbers_in_this_cell,_xyz_in_Å": "the vacant site: 0.96 -1.01 0.36; H 170: 0.00 0.00 0.00; Ga 47: 1.09 -2.62 0.17; Ga 45: 2.19 -0.79 1.42; In 14: 1.36 0.47 -1.06; Zn 65: -0.86 -1.00 1.33; O 106: -2.33 -0.49 0.11; O 118: -0.77 2.26 0.20; O 101: -0.60 -2.59 -0.90; O 74: 2.26 1.17 0.88; O 155: 0.22 -0.43 -2.60; O 90: -0.14 0.03 2.73; O 122: -0.54 -2.92 1.64; In 1: -1.77 -0.87 -2.08; O 168: 1.89 -3.03 -1.66; O 121: 3.96 -1.13 0.87; In 15: -2.77 1.59 0.34; In 7: 0.92 2.77 1.36; O 91: 2.51 -3.81 0.80; O 110: 2.58 -1.26 3.17; O 150: 1.21 2.24 -2.16; O 105: 3.28 -0.02 -1.94; Zn 59: -1.31 1.58 3.30; In 22: -0.64 3.60 -1.36; In 34: 0.11 -3.33 -2.75; In 30: -2.04 -3.61 0.28", "about_this_form": ["A wider search in r²SCAN has since found a lower form at this site and charge.", "In r²SCAN this form's highest filled level lies over the conduction edge or within 0.3 eV of it, so in a larger cell the band may take its electrons.", "Its H is bonded as at charge +1, and metals nearby trap the two further electrons. Except in Ga-rich films with no In, such forms nearly always lie over their site's form at +1 in HSE06, even with the Fermi level at the conduction edge."], "nuclei": [{"nucleus": "²H of atom 170", "is": "an H on metal", "neighbours_(and_how_many_O_each_metal_has)": "In at 1.79 Å (4 O), Zn at 1.88 Å (3 O); nearest O at 2.38 and 2.39 Å", "C_Q_MHz": {"r²SCAN": 0.068, "LAK": 0.07, "HSE06": 0.071}, "η": {"r²SCAN": 0.1, "LAK": 0.09, "HSE06": 0.09}}, {"nucleus": "¹⁷O of atom 118", "is": "the most changed O within 4 Å", "neighbours_(and_how_many_O_each_metal_has)": "In at 2.07 Å (7 O), In at 2.11 Å (5 O), In at 2.11 Å (5 O)", "from_the_defect_Å": 2.39, "in_the_perfect_film": "In at 2.14 Å (7 O), In at 2.16 Å (5 O), In at 2.20 Å (5 O), In at 2.58 Å (6 O)", "moved_from_there_Å": 0.42, "in_the_perfect_film_in_r²SCAN": {"C_Q_MHz": 2.05, "η": 0.8}, "C_Q_MHz": {"r²SCAN": 5.45, "LAK": 5.07, "HSE06": 5.71}, "η": {"r²SCAN": 0.3, "LAK": 0.3, "HSE06": 0.29}}, {"nucleus": "¹¹⁵In of atom 14", "is": "the nearest metal to an H on metal", "neighbours": "O at 2.09, 2.12, 2.17 and 2.25 Å; H at 1.79 Å; nearest metal Ga at 2.90 Å", "from_the_defect_Å": 1.79, "in_the_perfect_film": "O at 2.08, 2.09, 2.14, 2.19, 2.22 and 2.58 Å; nearest metal Ga at 2.97 Å", "moved_from_there_Å": 0.11, "in_the_perfect_film_in_r²SCAN": {"C_Q_MHz": 233, "η": 0.35}, "C_Q_MHz": {"r²SCAN": -244, "LAK": -243, "HSE06": -255}, "η": {"r²SCAN": 0.88, "LAK": 0.86, "HSE06": 0.88}}, {"nucleus": "⁷¹Ga of atom 45", "is": "a metal with a share of the trapped electrons", "neighbours": "O at 1.86, 1.88 and 2.03 Å; nearest metal Ga at 2.48 Å", "from_the_defect_Å": 1.64, "in_the_perfect_film": "O at 1.82, 1.86, 1.90, 1.93 and 2.31 Å; nearest metal In at 2.97 Å", "moved_from_there_Å": 0.45, "s_electrons_gained_in_r²SCAN": 0.13, "in_the_perfect_film_in_r²SCAN": {"C_Q_MHz": -21.6, "η": 0.45}, "C_Q_MHz": {"r²SCAN": -22.6, "LAK": -24.2, "HSE06": -23.6}, "η": {"r²SCAN": 0.76, "LAK": 0.71, "HSE06": 0.74}}, {"nucleus": "⁷¹Ga of atom 47", "is": "a metal with a share of the trapped electrons", "neighbours": "O at 1.96, 2.00, 2.03 and 2.22 Å; nearest metal Ga at 2.48 Å", "from_the_defect_Å": 1.63, "in_the_perfect_film": "O at 1.88, 1.89, 1.92, 1.98 and 2.10 Å; nearest metal Zn at 2.85 Å", "moved_from_there_Å": 0.35, "s_electrons_gained_in_r²SCAN": 0.11, "in_the_perfect_film_in_r²SCAN": {"C_Q_MHz": -16.5, "η": 0.75}, "C_Q_MHz": {"r²SCAN": 18.2, "LAK": 18.8, "HSE06": 18.9}, "η": {"r²SCAN": 0.56, "LAK": 0.61, "HSE06": 0.56}}], "other_atoms_within_4_Å": {"columns": "the atom (and its neighbours), its distance from the defect in Å, C_Q in MHz in the perfect film in r²SCAN, the same here in r²SCAN, LAK and HSE06, and η here in r²SCAN", "rows": ["Zn 65 (3 O and 1 H, was 4 O) 1.88 26.7 33.5 33.9 33.9 0.28", "O 106 (In2GaZn) 2.38 -1.60 -1.26 -1.24 -1.18 0.43", "O 101 (In3Ga) 2.55 2.65 -1.85 -1.83 -1.85 0.81", "O 74 (In3Ga) 2.59 -2.04 -2.90 -2.75 -3.02 0.50", "O 155 (In3) 2.65 -3.00 -3.02 -2.87 -3.17 0.78", "O 90 (GaZn2, was Ga2Zn2) 2.74 -3.05 -4.15 -3.89 -4.32 0.71", "O 122 (In2GaZn) 2.75 1.65 2.45 2.23 2.55 0.86", "In 1 (6 O) 2.87 -216 -205 -203 -218 0.55", "O 168 (In3Ga) 3.00 2.00 -1.46 -1.40 -1.54 0.65", "O 121 (In2Ga) 3.04 4.60 4.08 3.78 4.33 0.30", "In 15 (5 O) 3.21 -82 -132 -131 -140 0.75", "In 7 (5 O) 3.22 -221 -158 -157 -167 0.60", "O 91 (In2Ga2) 3.24 -3.05 2.02 -1.91 2.08 0.99", "O 110 (In2Ga, was In3Ga) 3.26 -4.43 3.81 3.66 3.92 0.81", "O 150 (In4) 3.34 -2.25 -2.51 -2.35 -2.65 0.14", "O 105 (In4) 3.41 2.85 2.98 2.86 -3.11 0.98", "Zn 59 (4 O) 3.88 -22.3 -19.9 -20.2 -21.0 0.42", "In 22 (7 O) 3.90 -255 -334 -334 -352 0.83", "In 34 (5 O) 3.97 185 201 199 210 0.54", "In 30 (5 O) 3.98 202 222 220 232 0.59"]}, "run_times": ["r²SCAN ground state, with core levels and field gradients, in VASP, 2 runs (171 atoms): 563 to 1,074 s each on 16 vCPUs (Intel Xeon).", "LAK ground state, with core levels and field gradients, in VASP (171 atoms): 568 s on 16 vCPUs (AMD EPYC).", "HSE06 ground state, with core levels and field gradients, in VASP (171 atoms): 3,336 s on 16 vCPUs (AMD EPYC)."]}